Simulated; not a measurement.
{"formula": "K4Br3Cl", "space_group": "Cmmm", "property": "electric field gradients and quadrupole couplings", "method": {"name": "r²SCAN+rVV10", "program": "dft", "known_error": "In our tests on 74 crystals, 83 quadrupole couplings of various elements lay typically 10% from the measured ones, and within 25% four times in five, though small ones can be far off."}, "notes": ["The gradients are for atoms at rest. Vzz is the tensor's principal value of largest size. A coupling is the size of eQVzz/h, for the isotope's tabulated quadrupole moment Q (Stone, IAEA, INDC(NDS)-0833, 2021). A site's number counts its element's sites in the structure's order.", "The remaining notes are on the crystal's structure and ground state.", "The gap of a halide in r²SCAN+rVV10 is typically 25 to 35% too narrow, by our tests."], "caution": "Some of these results are doubtful; see the notes after them.", "structure": {"cell": {"a": 9.148, "b": 12.932, "c": 4.571}, "sites": [["K", "4g", 0.2418, 0, 0], ["K", "4j", 0, 0.2458, 0.5], ["Br", "2c", 0.5, 0, 0.5], ["Br", "4e", 0.25, 0.25, 0], ["Cl", "2d", 0, 0, 0.5]], "relaxed_in": "r²SCAN+rVV10", "starting_structure": "a calculated one from the Alexandria database"}, "values": {"sites": {"K1": {"Vzz_1e21_V_per_m2": -0.162, "asymmetry": 0.18, "isotope": "39K", "quadrupole_coupling_size_MHz": 0.236, "highest_NQR_line_MHz": 0.119}, "K2": {"Vzz_1e21_V_per_m2": 0.158, "asymmetry": 0.09, "isotope": "39K", "quadrupole_coupling_size_MHz": 0.23, "highest_NQR_line_MHz": 0.115}, "Br1": {"Vzz_1e21_V_per_m2": 0.65, "asymmetry": 0.95, "isotope": "79Br", "quadrupole_coupling_size_MHz": 4.84, "highest_NQR_line_MHz": 2.76}, "Br2": {"Vzz_1e21_V_per_m2": 0.88, "asymmetry": 0.93, "isotope": "79Br", "quadrupole_coupling_size_MHz": 6.58, "highest_NQR_line_MHz": 3.73}, "Cl": {"Vzz_1e21_V_per_m2": 0.27, "asymmetry": 0.89, "Vzz_axis": "along c", "isotope": "35Cl", "quadrupole_coupling_size_MHz": 0.539, "highest_NQR_line_MHz": 0.303}}}, "ground_state": {"method": "r²SCAN+rVV10", "program": "dft", "energy_above_hull_meV_per_atom": 4, "magnetic_order": "none"}, "notes_on_the_results": {"notes": ["By Löwdin's projections, Cl's p orbital along the axis of Vzz holds 1.94 electrons, and the two across it 1.94 each on average. These counts move charge from anions to cations, so they compare only between sites with like neighbours, and to about 0.03 electron. In our tests an imbalance of under 0.2 electron followed the gradient poorly.", "Where the asymmetry is near 1, Vzz's sign and axis say little."]}, "run_times": {"this_property": ["r²SCAN+rVV10 single point with electric field gradients (8 atoms, 128 k-points): 16 s on 4 vCPUs (Intel Xeon).", "r²SCAN+rVV10 single point (8 atoms, 128 k-points): 23 s on 4 vCPUs (Intel Xeon).", "Together these used 2.6 vCPU-minutes."]}}